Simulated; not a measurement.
{"material": "amorphous Al₀.₈Ba₀.₂O₁.₄ on 4H-SiC", "family": "amorphous insulators on GaN and silicon carbide", "design": {"channel": "4H-SiC", "host": "Al", "guest": "Ba", "share": 0.2, "nitrogen": 0}, "what": "one cell of amorphous Al₀.₈Ba₀.₂O₁.₄", "formula": "Al40Ba10O70", "method": "Quenched from the melt with the learned potential PET-MAD, which also gave the vibrations, and relaxed with its cell in r²SCAN (our DFT code). The gap with vibrations is from one snapshot, so its difference from the gap at rest is noisy. A gap is at Γ. It passes over one filled level for every 20 anions, and up to as many empty ones that are spread over fewer than ten atoms. Our DFT code is version 0.2.0, and VASP is version 6.6.1, in our patched build r10. PET-MAD gives forces in two ways, as the gradient of its energy and by a quicker direct prediction, which needn't agree with it. This cell was quenched with the gradient, and the glasses in the method's own check against measurements with the direct forces. The optical permittivity is from r²SCAN in VASP.", "check_against_measurements": {"summary": "Barriers for holes were compared with 18 photoemission values from three groups, mostly of simple oxides on GaN. A change of insulator within one group's values was 0.63 eV off, against 1.03 eV for predicting no change, but among the metal oxides alone it was hardly better than predicting no change. Barriers for electrons failed the same check (1.6 eV off, no better than no change), and oxynitrides, the interface's own dipole and the other properties are unchecked.", "properties": {"barrier for holes": {"bar": "missed, with an error in a change of 0.63 eV, where 0.5 was allowed and predicting no change gives 1.03", "least_change_taken_as_resolved": "0.65 eV"}}, "failed": {"barrier for electrons": "an error in a change of 1.63 eV, against a bar of 0.50 and 1.60 for predicting no change"}}, "known_limit": "Against 12 measured cases on GaN and SiC, ten of this method's conduction edges were within about 0.8 eV, as often high as low. MgO's was about 3 eV too low, and that of an oxide of Al and Ti 1.5 eV too high. So a change in the barrier for electrons between insulators was no better than predicting none.", "caveats": ["By our own rule, a cell is partly crystallised if its cations' strongest Bragg peak is over half a perfect crystal's. Glassy ones have 0.15 to 0.4 of it, and some lie between.", "The hybrid's gaps of these glasses can miss those of real films by about 2 eV either way. Silica's is 9.9 eV against a measured 8.9 (Afanas'ev and Stesmans, 2000), and MgO's barriers on GaN are 2.3 eV for holes and 0.1 for electrons, against a measured 1.2 and 2.8 (Supardan and colleagues, 2019)."], "quench_ps": 13.8, "partly_crystallised": false, "density_g_cm3": 3.208, "optical_permittivity_zz": 2.54, "gap_ev": {"r2scan": 4.387, "hse06": 5.357, "dielectric_dependent_pbe0": 7.452, "dielectric_dependent_pbe0_with_vibrations": 7.219}, "cations": {"Al": {"anions_around": 4.15, "median_bond_angstrom": 1.77}, "Ba": {"anions_around": 6.4, "median_bond_angstrom": 2.753}}, "largest_force_left_ev_angstrom": 0.024, "structure_from_learned_potential": {"lattice_angstrom": [[12.295, 0.0, 0.0], [0.0, 12.295, 0.0], [0.0, 0.0, 12.295]], "sites_fractional": [["O", 0.3092, 0.9077, 0.1789], ["O", 0.1035, 0.1182, 0.7759], ["Ba", 0.6397, 0.0031, 0.0241], ["O", 0.9377, 0.5763, 0.5576], ["O", 0.1086, 0.9102, 0.6577], ["Al", 0.9528, 0.7901, 0.1816], ["Al", 0.9539, 0.815, 0.397], ["O", 0.856, 0.3444, 0.2965], ["O", 0.0834, 0.3772, 0.2985], ["Ba", 0.1887, 0.2325, 0.143], ["O", 0.2578, 0.8174, 0.9815], ["O", 0.0545, 0.8199, 0.8528], ["Al", 0.1781, 0.1624, 0.4319], ["O", 0.8224, 0.0571, 0.1116], ["Al", 0.874, 0.184, 0.0691], ["O", 0.0317, 0.1756, 0.3824], ["Al", 0.4482, 0.5995, 0.5605], ["O", 0.5041, 0.6728, 0.6729], ["O", 0.4483, 0.8504, 0.5461], ["Al", 0.6805, 0.5097, 0.9364], ["Al", 0.1695, 0.4104, 0.4095], ["Ba", 0.8816, 0.7102, 0.9154], ["Al", 0.0683, 0.6258, 0.5531], ["Al", 0.594, 0.5636, 0.3538], ["Al", 0.9426, 0.0784, 0.4381], ["O", 0.3332, 0.0917, 0.1071], ["O", 0.7044, 0.4813, 0.3847], ["O", 0.9986, 0.9478, 0.4427], ["Al", 0.7949, 0.302, 0.9065], ["O", 0.6888, 0.0343, 0.7761], ["Ba", 0.6861, 0.3963, 0.6134], ["O", 0.3927, 0.0747, 0.5259], ["O", 0.7153, 0.2539, 0.7981], ["Al", 0.6434, 0.6734, 0.7071], ["O", 0.6868, 0.6182, 0.0284], ["Al", 0.6466, 0.901, 0.7664], ["Ba", 0.9137, 0.5453, 0.3435], ["O", 0.8856, 0.8849, 0.2686], ["O", 0.285, 0.6045, 0.8446], ["O", 0.6399, 0.6132, 0.8382], ["Al", 0.5035, 0.1589, 0.5139], ["Al", 0.3487, 0.0349, 0.2456], ["Al", 0.606, 0.7236, 0.9535], ["Al", 0.9793, 0.2776, 0.2867], ["O", 0.0244, 0.8248, 0.0667], ["Al", 0.1721, 0.0405, 0.6775], ["O", 0.4697, 0.2685, 0.4156], ["O", 0.6642, 0.9653, 0.2503], ["O", 0.4957, 0.4642, 0.3208], ["O", 0.2469, 0.8878, 0.4508], ["Al", 0.4104, 0.1441, 0.9888], ["O", 0.6739, 0.8086, 0.6654], ["Al", 0.4859, 0.2607, 0.266], ["Al", 0.3351, 0.733, 0.8935], ["Al", 0.1178, 0.8634, 0.9692], ["O", 0.9792, 0.2215, 0.1556], ["O", 0.6795, 0.8283, 0.8845], ["O", 0.7975, 0.444, 0.8952], ["O", 0.1522, 0.067, 0.5391], ["O", 0.384, 0.331, 0.1908], ["Al", 0.4414, 0.8055, 0.6758], ["Al", 0.3751, 0.9452, 0.4724], ["O", 0.2065, 0.2927, 0.4768], ["Al", 0.6182, 0.3038, 0.0778], ["O", 0.6209, 0.3068, 0.2263], ["O", 0.1194, 0.668, 0.684], ["O", 0.5004, 0.9097, 0.7581], ["O", 0.525, 0.2032, 0.0455], ["O", 0.8416, 0.7552, 0.4638], ["O", 0.407, 0.9922, 0.9534], ["Al", 0.1216, 0.9104, 0.5113], ["O", 0.1242, 0.5382, 0.4572], ["O", 0.2879, 0.2038, 0.9333], ["O", 0.0676, 0.7644, 0.4978], ["Al", 0.2058, 0.1034, 0.8733], ["Al", 0.7199, 0.3491, 0.3309], ["O", 0.4943, 0.1349, 0.8383], ["O", 0.4728, 0.4585, 0.5588], ["Al", 0.2593, 0.6556, 0.7115], ["O", 0.8487, 0.7017, 0.1425], ["O", 0.3234, 0.7828, 0.7547], ["O", 0.304, 0.4537, 0.3705], ["O", 0.4437, 0.942, 0.3418], ["Ba", 0.6398, 0.8151, 0.4504], ["Al", 0.4212, 0.015, 0.8109], ["Al", 0.7424, 0.1373, 0.4604], ["O", 0.575, 0.1987, 0.6292], ["Al", 0.5595, 0.0253, 0.3204], ["Al", 0.3737, 0.4628, 0.2437], ["Al", 0.8489, 0.6821, 0.5901], ["Al", 0.2966, 0.9567, 0.0448], ["O", 0.288, 0.035, 0.7656], ["O", 0.3118, 0.6282, 0.5833], ["O", 0.0221, 0.7336, 0.2932], ["Ba", 0.8976, 0.089, 0.7552], ["Al", 0.8039, 0.9977, 0.2397], ["O", 0.5146, 0.6444, 0.4421], ["O", 0.2493, 0.11, 0.3181], ["Al", 0.6143, 0.1593, 0.7601], ["O", 0.9102, 0.7589, 0.6968], ["O", 0.7064, 0.2706, 0.4473], ["O", 0.6113, 0.073, 0.4466], ["O", 0.5871, 0.4195, 0.9969], ["O", 0.345, 0.5639, 0.1545], ["Al", 0.7078, 0.6988, 0.146], ["Ba", 0.3835, 0.4655, 0.9699], ["O", 0.6231, 0.7989, 0.0847], ["O", 0.9043, 0.2089, 0.9284], ["O", 0.8544, 0.1128, 0.5485], ["Al", 0.0473, 0.7926, 0.7151], ["O", 0.1704, 0.0033, 0.9752], ["O", 0.6388, 0.6633, 0.2634], ["Al", 0.4243, 0.4024, 0.4403], ["Ba", 0.2269, 0.7005, 0.3592], ["Ba", 0.4428, 0.7505, 0.1727], ["O", 0.73, 0.6065, 0.6209], ["O", 0.8254, 0.0865, 0.35], ["O", 0.7512, 0.2665, 0.0438], ["O", 0.4621, 0.7102, 0.9531], ["O", 0.4797, 0.1196, 0.2539]]}, "structure_after_r2scan": {"lattice_angstrom": [[12.294, -0.049, -0.158], [-0.049, 12.176, 0.233], [-0.158, 0.233, 12.362]], "sites_fractional": [["O", 0.3049, 0.9027, 0.1829], ["O", 0.1033, 0.1143, 0.7703], ["Ba", 0.6411, 0.0087, 0.0184], ["O", 0.9398, 0.5687, 0.5597], ["O", 0.1113, 0.9028, 0.6592], ["Al", 0.9526, 0.793, 0.1814], ["Al", 0.9553, 0.8138, 0.3961], ["O", 0.8533, 0.3473, 0.2932], ["O", 0.0805, 0.3826, 0.2953], ["Ba", 0.1838, 0.2343, 0.1414], ["O", 0.261, 0.8122, 0.9842], ["O", 0.0595, 0.8036, 0.8553], ["Al", 0.18, 0.1607, 0.4296], ["O", 0.8223, 0.0568, 0.1128], ["Al", 0.8718, 0.1861, 0.0698], ["O", 0.0316, 0.178, 0.3827], ["Al", 0.4487, 0.5985, 0.5619], ["O", 0.507, 0.6678, 0.6755], ["O", 0.4524, 0.8495, 0.5509], ["Al", 0.6793, 0.5152, 0.9418], ["Al", 0.1696, 0.412, 0.4052], ["Ba", 0.8837, 0.6985, 0.9184], ["Al", 0.0713, 0.6197, 0.5541], ["Al", 0.5922, 0.5664, 0.3549], ["Al", 0.944, 0.0774, 0.4389], ["O", 0.3252, 0.0899, 0.1087], ["O", 0.7023, 0.4806, 0.3845], ["O", 0.0001, 0.9461, 0.4415], ["Al", 0.7908, 0.3088, 0.908], ["O", 0.6933, 0.0404, 0.7736], ["Ba", 0.684, 0.3971, 0.603], ["O", 0.3934, 0.0745, 0.5233], ["O", 0.713, 0.2637, 0.7964], ["Al", 0.6477, 0.6754, 0.7081], ["O", 0.6837, 0.6191, 0.036], ["Al", 0.6504, 0.9055, 0.7689], ["Ba", 0.9134, 0.5471, 0.3432], ["O", 0.8844, 0.884, 0.2676], ["O", 0.2868, 0.6018, 0.8485], ["O", 0.6491, 0.6234, 0.8426], ["Al", 0.5048, 0.159, 0.5113], ["Al", 0.3432, 0.0317, 0.2481], ["Al", 0.6113, 0.7306, 0.9545], ["Al", 0.9769, 0.2816, 0.285], ["O", 0.0249, 0.824, 0.0666], ["Al", 0.1721, 0.0357, 0.6775], ["O", 0.4691, 0.2711, 0.4123], ["O", 0.6601, 0.9682, 0.252], ["O", 0.4917, 0.4701, 0.3172], ["O", 0.2473, 0.8869, 0.4547], ["Al", 0.4032, 0.1438, 0.995], ["O", 0.6701, 0.8143, 0.6691], ["Al", 0.4824, 0.2635, 0.2653], ["Al", 0.3369, 0.7312, 0.8947], ["Al", 0.1194, 0.8552, 0.9691], ["O", 0.9764, 0.226, 0.1565], ["O", 0.6912, 0.8354, 0.8885], ["O", 0.798, 0.4522, 0.9059], ["O", 0.1532, 0.0645, 0.5389], ["O", 0.3787, 0.334, 0.1891], ["Al", 0.4482, 0.8041, 0.6816], ["Al", 0.3763, 0.9439, 0.4753], ["O", 0.2139, 0.2916, 0.4699], ["Al", 0.6152, 0.3039, 0.0773], ["O", 0.6175, 0.309, 0.2247], ["O", 0.1223, 0.6602, 0.6849], ["O", 0.5029, 0.9093, 0.7661], ["O", 0.518, 0.2064, 0.0456], ["O", 0.8437, 0.752, 0.4631], ["O", 0.4052, 0.9947, 0.9591], ["Al", 0.1228, 0.9065, 0.5136], ["O", 0.1242, 0.5351, 0.458], ["O", 0.2853, 0.2047, 0.9296], ["O", 0.0692, 0.7603, 0.4976], ["Al", 0.2059, 0.1014, 0.8697], ["Al", 0.7184, 0.3502, 0.3287], ["O", 0.5001, 0.133, 0.8361], ["O", 0.4701, 0.4558, 0.555], ["Al", 0.2632, 0.6524, 0.7126], ["O", 0.8496, 0.7003, 0.1465], ["O", 0.3269, 0.7807, 0.7536], ["O", 0.3008, 0.4604, 0.3621], ["O", 0.4405, 0.9413, 0.3447], ["Ba", 0.6416, 0.8158, 0.4543], ["Al", 0.4232, 0.0145, 0.8155], ["Al", 0.7436, 0.133, 0.4588], ["O", 0.5761, 0.2014, 0.6252], ["Al", 0.5564, 0.026, 0.3202], ["Al", 0.37, 0.4674, 0.2365], ["Al", 0.8536, 0.6755, 0.5898], ["Al", 0.2938, 0.9536, 0.0476], ["O", 0.289, 0.034, 0.7675], ["O", 0.3129, 0.6248, 0.5864], ["O", 0.0239, 0.736, 0.2948], ["Ba", 0.8966, 0.1052, 0.7553], ["Al", 0.8007, 0.9976, 0.2412], ["O", 0.5168, 0.6445, 0.4443], ["O", 0.2448, 0.1082, 0.3161], ["Al", 0.6151, 0.1636, 0.7576], ["O", 0.9129, 0.7488, 0.6974], ["O", 0.7085, 0.2677, 0.4448], ["O", 0.6102, 0.0712, 0.4466], ["O", 0.5847, 0.4211, 0.9943], ["O", 0.3434, 0.5653, 0.1394], ["Al", 0.7088, 0.7021, 0.1491], ["Ba", 0.3783, 0.4514, 0.9659], ["O", 0.6263, 0.8044, 0.0835], ["O", 0.9016, 0.2167, 0.9311], ["O", 0.8571, 0.1072, 0.5473], ["Al", 0.0496, 0.7827, 0.7181], ["O", 0.1696, 0.9976, 0.9711], ["O", 0.6377, 0.669, 0.2652], ["Al", 0.4198, 0.404, 0.436], ["Ba", 0.2277, 0.706, 0.359], ["Ba", 0.4447, 0.7484, 0.1647], ["O", 0.729, 0.6095, 0.6208], ["O", 0.8246, 0.0846, 0.3503], ["O", 0.7454, 0.2635, 0.0426], ["O", 0.468, 0.7176, 0.9491], ["O", 0.4734, 0.1218, 0.2548]]}, "run_times": ["r²SCAN and HSE06 on the channel's crystal in our DFT code (8 atoms): 8 s on 16 vCPUs (Intel Xeon).", "melt and quench of the insulator on the channel with PET-MAD, 10 runs (288 atoms): 716 to 3,386 s each on 16 vCPUs (AMD EPYC, Intel Xeon).", "r²SCAN relaxation of the stack in our DFT code, 10 runs (384 atoms): 146 to 328 s each on 16 vCPUs (AMD EPYC, Intel Xeon).", "melt, quench and vibrations of the glass with PET-MAD, on its energy's gradient, 6 runs (120 atoms): 2,429 to 3,862 s each on 4 vCPUs (AMD EPYC, Intel Xeon).", "r²SCAN relaxation of the glass in our DFT code, 6 runs (120 atoms): 106 to 213 s each on 16 vCPUs (AMD EPYC, Intel Xeon).", "levels of the glass in our DFT code, once with HSE06 and twice with dielectric-dependent PBE0, 6 runs (120 atoms): 212 to 446 s each on 16 vCPUs (AMD EPYC)."]}